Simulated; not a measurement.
{"formula": "Fe4RhPd5", "space_group": "C2/m", "property": "plasma frequency and Fermi velocity", "method": {"name": "r²SCAN", "program": "The DFT code and BoltzTraP2 26.3.1", "known_error": "In our tests on 28 metals, its plasma frequencies missed the measured ones by 13% in the median and were mostly too high, most of all in the magnets Fe and FeSn, at 1.7 and 2.6 times the measured."}, "notes": ["BoltzTraP2 interpolated the bands from 3302 irreducible k-points. The sums over the Fermi surface are at 300 K, without spin–orbit coupling. The plasma frequency is Drude's, unscreened. All electrons are taken to have one mean free path λ, which isn't calculated. Correlations that make electrons heavier are left out.", "These are the figures of the magnetic order that is given, and can change much with that order.", "The remaining notes are on the crystal's structure and ground state.", "r²SCAN puts the magnetic metals Cr, Fe and Co too low in energy beside many of their compounds, so one that has been made can seem unstable, most of all where that element is among its competing phases.", "r²SCAN can give a metal moments that are too large, or that the real one lacks, and can choose the wrong order."], "caution": "The crystal's structure or ground state is in some doubt; see the notes after the results.", "values": {"plasma_frequency_eV": 5.23, "rms_fermi_velocity_1e5_m_per_s": 4.18, "resistivity_times_mean_free_path_1e-16_ohm_m2": 11.2, "lowest_plasma_frequency_eV": 5.04, "highest_plasma_frequency_eV": 5.33, "resistivity_times_mean_free_path_along_best_axis_1e-16_ohm_m2": 9.22, "resistivity_times_mean_free_path_along_worst_axis_1e-16_ohm_m2": 13.9, "spin_polarisation_of_current_percent": 67}, "structure": {"cell": {"a": 13.819, "b": 3.843, "c": 5.423, "beta": 104.62}, "sites": [["Fe", "4i", 0.1984, 0, 0.1006], ["Fe", "4i", 0.4043, 0, 0.6989], ["Rh", "2a", 0, 0, 0], ["Pd", "2c", 0, 0, 0.5], ["Pd", "4i", 0.2041, 0, 0.6051], ["Pd", "4i", 0.3945, 0, 0.1872]], "relaxed_in": "r²SCAN", "starting_structure": "a calculated one from the Alexandria database"}, "ground_state": {"method": "r²SCAN", "program": "dft", "energy_above_hull_meV_per_atom": 53, "magnetic_order": "ferromagnetic"}, "notes_on_the_results": {"notes": ["The plasma frequency is 5.33 eV at 10° from c, 5.31 along b and 5.04 at 10° from the normal to the bc plane, with a root mean square of 5.23.", "The resistivity times λ is 9.22 × 10⁻¹⁶ Ω m² along b, 11.5 at 20° from c and 13.9 at 20° from the normal to the bc plane, with a harmonic mean of 11.2.", "The mean plasma frequency is 4.78 eV for the majority spin and 2.13 eV for the minority spin, which add in squares. In these sums the two spins have 0.14 and 0.69 states per eV and atom, with root-mean-square velocities of 9.28 and 1.87 × 10⁵ m/s. With one relaxation time, the current's spin polarisation is 67%, in favour of the majority spin.", "The remaining notes are on the crystal's structure and ground state.", "The ground state leaves out spin–orbit coupling, which is strong on Rh, and can change or remove the moments, and with them the order and any gap."]}, "run_times": {"this_property": ["r²SCAN single point with band energies, 19 runs (10 atoms, 720 k-points, spin-polarised): from 37 s (bands at 216 k-points) to 56 s (bands at 320 k-points) on 16 vCPUs, summing to 14 min.", "BoltzTraP2, band interpolation and Boltzmann transport, 3 runs (10 atoms, 14 bands): from 40 s (164 irreducible k-points) to 46 s (1,214 irreducible k-points) on 4 vCPUs (AMD EPYC), summing to 2.1 min.", "BoltzTraP2, band interpolation and Boltzmann transport (10 atoms, 14 bands, 3,302 irreducible k-points): 83 s on 32 vCPUs (AMD EPYC).", "Together these used 4.6 vCPU-hours."]}}